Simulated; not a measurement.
{"formula": "Ti3V2As3", "space_group": "P6_3/mcm", "property": "magnetocrystalline anisotropy and orbital moments", "method": {"name": "r²SCAN with spin–orbit coupling, in the projected form, by second variation, summed by tetrahedra, without the spins' canting", "program": "dft", "known_error": "On 20 ferromagnetic metals in our tests, given their measured structures and orders, it had the measured easy direction for 16 and the anisotropy constant within a factor of two for 10, but another order can reverse its sign. r²SCAN has no unique form for spins that can tilt. On 60 random magnets with small cells, in the DFT code but with smearing, older PAW data and coarser k-meshes, the spin–orbit part in its multicollinear form, which we trust less, differed from the projected form's by a median of 21%, and had the other sign for 6."}, "notes": ["In the calculated order, spins are parallel out to 2.52 Å, and opposed in all of the Ti–V pairs at 3.06 Å and in none of the Ti–Ti pairs at 3.16 Å. The real crystal's pattern can be another.", "The anisotropy is for 0 K, and includes the dipolar energy. We haven't tested the orbital moments against measurements."], "caution": "The crystal's structure or ground state is in some doubt; see the notes after the results.", "structure": {"cell": {"a": 7.397, "c": 5.046}, "sites": [["Ti", "6g", 0.258, 0, 0.25], ["V", "4d", "1/3", "2/3", 0], ["As", "6g", 0.6145, 0, 0.25]], "relaxed_in": "r²SCAN", "starting_structure": "a calculated one from the Alexandria database"}, "values": {"anisotropy_constant_MJ_per_m3": 0.0027, "anisotropy_energy_meV_per_magnetic_atom": 0.0004, "easy_axis": "c", "direction_is_clear_of_the_k_point_error": false, "orbital_moments_μB": {"spins along c": {"Ti": -0.001}, "spins along a": {"Ti": -0.008}}}, "ground_state": {"method": "r²SCAN", "program": "dft", "energy_above_hull_meV_per_atom": 111, "magnetic_order": "ferrimagnetic", "kind_of_order_is_decided_in_this_method": false}, "notes_on_the_results": {"notes": ["Spin–orbit coupling is added to the collinear state by second variation. In r²SCAN the spin moments within atomic spheres are Ti 0.23, V −0.21 μB. The magnetic atoms are taken to be those of Ti and V.", "The easy axis comes out as c. Spins at right angles to it, along a, cost 0.0004 meV per magnetic atom more, so K = 0.0027 MJ/m³, to within about 0.0214 from the k-points and how they are summed. K is too near its error, so which direction is easier isn't settled.", "In meV per magnetic atom, the energy along a less that along c is made of −0.0028 from spin–orbit coupling in second variation with smearing, +0.0027 from removing the smearing and +0.0005 from the dipolar fields between the atoms (without a sample's shape). Half the change in each element's spin–orbit energy is Ti −0.0042, V +0.0022, As −0.0004. That splits what two elements cause together equally between them, and would add up to the first part if second order were exact. The shares leave out what removing the smearing adds, so they are at best a rough guide to which element causes the anisotropy.", "Orbital moments are means over a site's atoms, projected on orthogonalised (Löwdin) atomic orbitals, in second variation, and positive where parallel to the atom's spin.", "The dipolar part is summed over the spin density of the run without spin–orbit coupling. It leaves out each atom's field on itself, taking an atom to be all the points that lie nearest to it.", "In its projected form, r²SCAN sees the spin density only along the direction that is being tested, so a tilt of the spins away from that direction has no exchange field. Symmetry lets the spins cant when they lie along some of these directions. The projected form leaves out the energy of that canting, which can exceed the whole anisotropy, and reverse its sign.", "The finest k-mesh has 1,600 points. The directions' energies are summed on it by tetrahedra, which have no smearing but converge more slowly with the k-mesh. The density, the spin and orbital moments and the elements' shares have a Gaussian smearing of 0.1 eV. The PAW data and the cutoff, of 429 eV, are the defaults of the DFT code.", "The remaining notes are on the crystal's structure and ground state.", "The magnetic order is undecided, since the lowest states are too close to rank with confidence. DFT often gives a metal weak moments that the real one lacks, so this one's may not be real."]}, "run_times": {"this_property": ["r²SCAN single point (16 atoms, 200 k-points, spin-polarised): 33 s on 4 vCPUs (Intel Xeon).", "NumPy and SciPy, dipolar sum over the spin density: 11 s on 4 vCPUs (Intel Xeon).", "r²SCAN single point with force-theorem magnetic anisotropy, continued from the converged state (16 atoms, 200 k-points, 1,600-point k-mesh for the non-self-consistent bands, spin-polarised): 2.9 min on 4 vCPUs (Intel Xeon).", "Together these used 15 vCPU-minutes."]}}